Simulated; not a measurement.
{"step": "MoO2I2* → MoOI2* + O*", "face": "Mo(111)", "about": "Part of a network of reactions for the thermal atomic layer deposition of Mo on itself. The slab was cut from the crystal at rev-vdW-DF2's lattice (a = 3.149 Å), and is 9.7 Å thick, with its lowest 50% of atoms held. In rev-vdW-DF2 its surface energy is 8% above that of the lowest face that was tried, (110). In rev-vdW-DF2's tests of this slab with Cl, CO and an adatom, a finer k-mesh than the energies' moved an energy of adsorption by up to 0.03 eV (1.5%), a wider cell (where the site was the same) by 0.010 eV (0.6%), and more held layers by 0.06 eV (3.7%), where the percentages are of those energies' mean size.", "method": "Plane-wave PAW DFT in our DFT code. rev-vdW-DF2 made the structures and vibrations, from starts that learned potentials proposed, and r²SCAN+rVV10, optB88-vdW and RPBE are single points on those structures. optB88-vdW is close kin to rev-vdW-DF2, so their agreement shows little, and RPBE has no dispersion, so it binds large fragments too weakly. A star marks what is adsorbed. Each fragment is alone in its cell on a clean face, where a film that grows is crowded and rough. Energies are electronic, with no zero-point energy unless they say so. The slab is Mo84, with its lowest 42 atoms held, in a cell of 1.20 nm² by 25 Å, with a dipole correction. Its k-mesh is 2×2 shifted for structures and 3×3 shifted for energies, which are extrapolated from a Gaussian smearing of 0.2 eV. Each energy had a search for lower electronic states. rev-vdW-DF2's also tested for a magnet, and the other methods have spin only where it found one. Wavenumbers are with the slab held still, so by the reduced mass the stretch of a bond to one of its atoms is too low, by up to about half where that atom is much the lighter. Reactants and products are each at their lowest found, and apart, from runs that aren't among those timed here. For a metal complex that any cycle doses, a whole silane, H2, O2, O3 and N2O, that is only among the forms in which it lands from the gas. Free molecules and solids were relaxed in rev-vdW-DF2 too, in cells and meshes of their own, and each method has one cutoff for them and the slab. Atoms count as bonded within 1.22 times the sum of their covalent radii plus 0.1 Å, and hollows of different stacking aren't told apart.", "search": "The learned potential PET-MAD began 36 scans and 80 guesses with the bonds half made, and refined the lowest, which it also tried at 24 other places. Another learned potential climbed from 32 copies of the lowest tops. DFT tried 2 of the lowest paths, and a lower one may exist. Moves between sites and conformers are taken to be faster than the step. One calculator jumped between all these structures, which is the likely cause of any warning on its trajectory's energy.", "known_errors": ["Against 15 barriers of small molecules on Ru, Rh, Ir and NiAl, derived from measurements (three are those of functionals that match molecular beams, one of them RPBE), the mean absolute error was 0.41 eV (46% of the mean size) in rev-vdW-DF2, 0.50 (55%) in r²SCAN+rVV10, 0.35 (39%) in optB88-vdW and 0.16 (18%) in RPBE. On average rev-vdW-DF2 put the 7 from the gas 0.56 eV (77%) too low, the 5 splittings on the surface 0.29 eV (31%) too low and the 3 recombinations 0.28 eV (22%) too high. In rev-vdW-DF2, 29 differences between them of over 0.2 eV (0.87 on average) were 58% off, and 86% had the right sign. So rev-vdW-DF2 missed our pass mark (0.2 eV and 25%, with differences under 50% off and 85% right in sign). RPBE met it. Trends between faces are barely tested. No measured case had a halogen, a precursor or a large ligand, or was on Mo or a silicide.", "In all 26 whole reactions that were checked against tabulated enthalpies (of metal halides, carbonyls and RuO₄), all four methods put the way from the gaseous precursor to the film too far uphill, by a mean 1.6 to 1.9 eV a molecule (47% to 57% of the mean size). Their spread doesn't show this error, and how it's shared among the steps is unknown.", "A random 162 steps were searched again on PET-MAD alone, about three times as hard and from another seed. In rev-vdW-DF2 its top was over 0.1 eV lower (about 14% of a typical barrier) in 24, and that much higher in 11. Only 10 of the lower ones were converged saddles that lead to the products, and those were at most 0.5 eV lower.", "As a test of the program alone, VASP made r²SCAN+rVV10 single points on the same structures for 1099 steps of smaller fragments without spin. Its barriers differed from our DFT code's by a mean 0.004 eV (0.6% of their mean size), and by at most 0.03."], "outcome": "The top is a saddle that was converged on DFT's forces, with a negative curvature along its mode. DFT relaxations from its two sides gave the structures before and after it. Those could stop at 0.05 eV/Å, so either may be a shelf and no true minimum.", "top_above_the_reactants_eV": {"rev-vdW-DF2": 0.62, "r²SCAN+rVV10": 0.7, "optB88-vdW": 0.64, "RPBE": 0.5, "range": "0.20 eV, 33% of their mean size (0.08 eV without RPBE)"}, "top_above_the_free_molecule_eV": {"rev-vdW-DF2": -6.67, "r²SCAN+rVV10": -7.33, "optB88-vdW": -6.54, "RPBE": -4.77, "range": "2.56 eV, 40% of their mean size (0.79 eV without RPBE)", "signs": "agree"}, "reaction_energy_eV": {"rev-vdW-DF2": 0.14, "r²SCAN+rVV10": 0.14, "optB88-vdW": 0.2, "RPBE": 0.33, "range": "0.19 eV, 94% of their mean size (0.06 eV without RPBE)", "signs": "agree"}, "rates": {"about": "By transition-state theory, at kT/h over the highest in free energy of the top and the two sides, with no tunnelling, diffusion or count of equivalent paths. Where two fragments meet, a constant is per site, and is to be multiplied by both coverages. The adsorbate's atoms vibrate harmonically on a rigid slab, with imaginary modes and those under 50 cm⁻¹ raised to that, which understates the entropy of what is loosely bound.", "°C": [200, 300, 400], "forward": {"rev-vdW-DF2_zero_point_change_to_the_top_eV": -0.02, "rev-vdW-DF2_prefactor_over_the_top_at_300_°C_per_s": "8.5e+12", "log10_rate_constant_per_s": {"rev-vdW-DF2": [6.5, 7.7, 8.5], "r²SCAN+rVV10": [5.6, 6.9, 7.9], "optB88-vdW": [6.3, 7.5, 8.3], "RPBE": [7.8, 8.7, 9.4], "range": [2.2, 1.8, 1.5], "range_without_RPBE": [0.9, 0.8, 0.6]}}, "backward": {"rev-vdW-DF2_zero_point_change_to_the_top_eV": 0.0, "rev-vdW-DF2_prefactor_over_the_top_at_300_°C_per_s": "4.8e+12", "log10_rate_constant_per_s": {"rev-vdW-DF2": [7.5, 8.5, 9.1], "r²SCAN+rVV10": [6.7, 7.7, 8.5], "optB88-vdW": [7.9, 8.8, 9.4], "RPBE": [10.8, 11.2, 11.4], "range": [4.1, 3.5, 2.9], "range_without_RPBE": [1.2, 1.1, 0.9]}}, "from_the_gas": {"about": "Of an ideal gas that is trapped at every collision, and then either leaves or takes this step, on 15 sites a nm².", "collisions_per_site_and_s_at_10_Pa": [4100.0, 3800.0, 3500.0], "log10_chance_per_collision": {"rev-vdW-DF2": [0.0, 0.0, 0.0], "r²SCAN+rVV10": [0.0, 0.0, 0.0], "optB88-vdW": [0.0, 0.0, 0.0], "RPBE": [0.0, 0.0, 0.0], "range": [0.0, 0.0, 0.0], "range_without_RPBE": [0.0, 0.0, 0.0]}}}, "in_rev-vdW-DF2": {"apart": {"MoO2I2*": "Mo to 7 Mo; I to 1 Mo; I to 3 Mo; O to 2 Mo (×2)", "MoOI2*": "Mo to 7 Mo; I to 3 Mo (×2); O to 2 Mo", "O*": "O to 4 Mo"}, "along_the_path": {"before": {"eV_against_the_top_on_the_structures_mesh": -0.4, "parting_Mo1–O4_Å": 2.01, "bonded": "Mo to 7 Mo; I to 3 Mo (×2); O to 1 Mo; O to 2 Mo"}, "top": {"eV_against_the_top_on_the_structures_mesh": 0.0, "parting_Mo1–O4_Å": 2.89, "bonded": "Mo to 7 Mo; I to 3 Mo (×2); O to 1 Mo; O to 2 Mo"}, "after": {"eV_against_the_top_on_the_structures_mesh": -0.69, "parting_Mo1–O4_Å": 4.09, "bonded": "Mo to 7 Mo; I to 3 Mo (×2); O to 2 Mo (×2)"}}, "at_the_top": {"bonds_to_the_slab_Å": {"Mo1–Mo(s)": [2.52, 2.67, 2.8, 2.92, 2.99, 3.0, 3.15], "I2–Mo(s)": [2.85, 2.85, 3.28], "I3–Mo(s)": [2.83, 2.96, 3.06], "O4–Mo(s)": [1.73], "O5–Mo(s)": [2.02, 2.13]}, "own_bonds_Å": {"Mo1–I2": 2.92, "Mo1–I3": 3.29, "Mo1–O5": 1.98}, "bader_charge_e": -2.14, "bader_charges_e": {"Mo1": 0.58, "I2": -0.38, "I3": -0.42, "O4": -0.87, "O5": -1.06}, "work_function_eV": {"clean": 4.27, "with_it": 4.49}, "d_band_centre_of_the_bonded_atoms_when_clean_eV": -0.15, "largest_move_of_a_slab_atom_Å": 0.35, "wavenumbers_cm-1": "97i 29 54 62 78 112 114 122 148 156 187 304 431 510 804", "structure_Å": "Mo1 0.00 0.00 0.98; I2 0.05 -2.71 2.07; I3 -3.10 0.00 2.07; O4 2.65 -0.43 2.05; O5 0.49 1.90 1.24; Mo(s) -0.08 0.05 -1.54; Mo(s) -2.63 0.56 -0.66; Mo(s) 1.59 2.00 -0.59; Mo(s) 0.75 -2.38 -0.67; Mo(s) -1.88 -1.89 0.15; Mo(s) -1.01 2.59 0.06; Mo(s) 2.55 -0.43 0.32; Mo(s) 1.55 -4.81 0.05; Mo(s) -5.16 1.05 0.06"}}, "doubts": ["Some of these results are doubtful; see the notes after them."], "notes_on_the_results": {"doubts": ["MoO2I2* is 0.21 eV higher in rev-vdW-DF2 in the lowest pose found with no bond past the usual limit.", "MoOI2* is 0.10 eV higher in rev-vdW-DF2 in the lowest pose found with no bond past the usual limit.", "The minimum just after the top lies 0.24 eV below the products apart, so the way back from there is that much higher.", "On PET-MAD the molecule broke as it landed in 108 of 112 tries, so it probably also has a faster way to split than this one."]}, "run_times": ["a search for a fragment's poses with the learned potential PET-MAD (89 atoms): 998 s on 16 vCPUs (AMD EPYC).", "a search for a step's saddles with the learned potential PET-MAD (89 atoms): 3,590 s on 16 vCPUs (AMD EPYC).", "rev-vdW-DF2 search for a saddle and its ends in our DFT code, with the learned potential PET-MAD choosing the steps, 2 runs (89 atoms): 1,238 to 2,335 s each on 16 vCPUs (Intel Xeon).", "rev-vdW-DF2 relaxation of a slab in our DFT code (84 atoms): 71 s on 16 vCPUs (Intel Xeon).", "rev-vdW-DF2 single point on a slab in our DFT code, with a search for lower electronic states, 3 runs (84 to 89 atoms): 55 to 929 s each on 16 vCPUs (AMD EPYC, Intel Xeon).", "r²SCAN+rVV10 single point on a slab in our DFT code, with a search for lower electronic states, 2 runs (84 to 89 atoms): 183 to 428 s each on 16 vCPUs (AMD EPYC, Intel Xeon).", "optB88-vdW single point on a slab in our DFT code, with a search for lower electronic states, 2 runs (84 to 89 atoms): 81 to 96 s each on 16 vCPUs (Intel Xeon).", "RPBE single point on a slab in our DFT code, with a search for lower electronic states, 2 runs (84 to 89 atoms): 105 to 168 s each on 16 vCPUs (AMD EPYC, Intel Xeon).", "searches for saddles and their ends with a learned potential, and not DFT (89 atoms): 27 s on one shared H100.", "rev-vdW-DF2 force constants of an adsorbate by finite differences in our DFT code (89 atoms): 607 s on 16 vCPUs (AMD EPYC)."]}